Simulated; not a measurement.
{"material": "amorphous Si₄₅Y₃₉Ta₁₆ oxynitride with 25% N", "family": "silicate, aluminate and oxynitride glasses", "design": {"Al": 0, "Mg": 0, "Sr": 0, "La": 0, "Y": 39, "Sc": 0, "Ta": 16, "Ti": 0, "nitrogen": 25}, "nominal_atomic_percent": {"Si": 16.82, "Y": 14.58, "Ta": 5.98, "O": 46.97, "N": 15.66}, "method": "A learned potential (a NEP fitted to r²SCAN) cooled 15 melts of about 400 atoms from 3787 K at 7 K/ps in LAMMPS. Its dynamics became unstable in 1 more. Anions were kept from pairing in the melts, and any percentage of N in the name is of the anions. The densities and neighbours are the potential's, at 300 K, over the 15 that stayed amorphous. The mean coordination counts the anions around a cation, which lie within 2.1 Å of Si, 2.6 Å of Ta and 3 Å of Y, or 0.1 Å more for nitrogen. The neighbours are counted in the same way. The rest are means over small cells, which the potential quenched faster. r²SCAN in the DFT code relaxed the atoms without spin, in a cell whose volume the potential had set, and HSE06 was run on the result. A gap lies between a cell's highest filled and lowest empty levels at Γ, so tail and defect states count. The formation energy is from the elements' crystals and O₂ and N₂ molecules, with no correction. The quench is many orders of magnitude faster than any real melt's, and the glass has no hydrogen or pores, so a deposited film may be denser or lighter. This composition may crystallise, unmix or lose nitrogen when it is really melted.", "check_against_measurements": {"summary": "This method's density was compared with 56 measurements on bulk silicate, aluminate and oxynitride glasses, of which 23 were new after the potential's last refit. It was 4% low on average and 11% low at worst, in the only glass with Ta, and a change between two glasses was off by 3.7% (root mean square). Only one glass had Ti, and every one with nitrogen also had Mg, Sr, Sc, Y or La. The number density is the same quantity over the known mean mass, so it has the same errors. No deposited film was compared, and nor was any gap, formation energy or coordination number.", "properties": {"density": {"bar": "met", "least_change_taken_as_resolved": "8%"}, "number density": {"bar": "met", "least_change_taken_as_resolved": "8%"}}}, "density_g_per_cm3": {"mean": 4.726, "standard_error": 0.016}, "atoms_per_nm3": {"mean": 74.463, "standard_error": 0.23}, "mean_coordination": {"mean": 5.242, "standard_error": 0.013}, "formation_energy_ev_per_atom": {"mean": -2.757, "standard_error": 0.005}, "r2scan_gap_ev": {"mean": 3.136, "standard_error": 0.164}, "hse06_gap_ev": {"mean": 4.067, "standard_error": 0.172}, "each_glass_density_g_per_cm3": [4.726, 4.712, 4.824, 4.749, 4.783, 4.757, 4.586, 4.746, 4.663, 4.766, 4.629, 4.691, 4.742, 4.724, 4.786], "neighbours": {"Si": {"O": {"number": 2.6, "distance_angstrom": 1.648}, "N": {"number": 1.406, "distance_angstrom": 1.718}}, "Ta": {"O": {"number": 3.326, "distance_angstrom": 2.025}, "N": {"number": 2.008, "distance_angstrom": 2.012}}, "Y": {"O": {"number": 5.367, "distance_angstrom": 2.374}, "N": {"number": 1.263, "distance_angstrom": 2.505}}}, "small_cells": {"asked": 6, "relaxed": 6, "with_hse06": 6, "whose_relaxation_ended_early": 0, "with_crystalline_order": 0}, "run_times": ["a learned potential's quench at 7 K/ps in LAMMPS, 4 melts to a run, 4 runs (399 to 401 atoms): 2,726 to 4,546 s each on 4 vCPUs (AMD EPYC, Intel Xeon).", "a learned potential's quench of 6 small cells in LAMMPS (83 atoms): 291 s on 4 vCPUs (AMD EPYC).", "r²SCAN relaxation, 6 runs (83 atoms): 76 to 144 s each on 16 vCPUs (AMD EPYC, Intel Xeon).", "r²SCAN single point, 6 runs (83 atoms): 9 to 27 s each on 16 vCPUs (Intel Xeon).", "HSE06 single point, 6 runs (83 atoms): 15 to 53 s each on 16 vCPUs (AMD EPYC, Intel Xeon)."]}